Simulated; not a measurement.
{"material": "amorphous SiO₂/largely crystalline HfO₂ with an oxide layer of Ac, at 10.9×10¹⁴ cations/cm²", "family": "thinner and thicker dipole layers between amorphous silica and largely crystalline hafnia", "design": {"dopant": "Ac", "codopant": null, "share": 50, "cations": 12}, "added_cations_1e14_per_cm2": {"Ac": 10.88}, "method": "Learned potentials made this structure. NEP89 quenched the two films, and PET-MAD relaxed them, and then, with every mass set to 25 u, melted the middle of the stack at 5000 K, held it at 3200 K for 4.5 ps, cooled it to 1400 K in 9 ps and then to 100 K, and relaxed it. r²SCAN at 500 eV (PAW, Γ point, dipole correction) then relaxed it for up to 12 steps, towards 0.12 eV/Å. Atoms tagged 0 stayed where the potentials put them, and those tagged 2 moved as one body. The undoped stacks' and crystalline oxides' values were calculated beforehand in the DFT code, with the same PAW files. A threshold shift is the vacuum step of a blank, which is the same stack with a layer of HfO₂, less this stack's. The blank's layer has as many cations as this one. What HSE06 adds to the blank is taken from a blank with eight. No cell was tested for whether bonds still join the silica to the hafnia.", "check_against_measurements": "At this dose the method failed its check. With La, Al and Y, mean shifts from the blank were 0.37 V off, where predicting no shift gives 0.29, though the three came out in the measured order. From the stack with no layer, which wasn't the check's zero, they were 0.20 V off. The measured values were interpolated or scaled from other doses, and the other elements and quantities are unchecked at this one. No measured shift was compared for Ac.", "limits": "There is no silicon channel, gate metal or fixed charge, and the layer was put at the interface by hand. The potentials have no explicit long-range electrostatics. PET-MAD's energies favour large dipoles more than r²SCAN's do, so it probably exaggerates differences between layers. The slab's free faces can set its gap. The melt's height is fixed by an assumed volume for each oxide, which the added thickness mostly repeats.", "note": "This is one small glass. Its step scatters from glass to glass by 0.6 to 1.2 V, depending on the layer, so only the mean of many is a prediction. A state's shares are as the DFT code divides it among the atoms, and another division would give other shares.", "zero_of_the_shifts": "The blank only adds HfO₂ to HfO₂, which should shift nothing, yet its vacuum step lies 0.41 ± 0.05 V from that of the stack with no layer, for an unknown cause. So the zero of these shifts is unsure by about that much, and those from the blank were mostly more negative than the measured ones.", "threshold_shift_of_all_cells_V": {"mean": -0.761, "standard_error": 0.081, "cells": 127, "mean_from_the_stack_with_no_layer": -0.349}, "r2SCAN": {"vacuum_step_hafnia_less_silica_eV": -0.456, "slab_gap_eV": 3.884, "highest_filled_state_shares": {"O": 0.9, "Si": 0.0, "Hf": 0.0, "Ac": 0.09}, "lowest_empty_state_shares": {"O": 0.68, "Si": 0.2, "Hf": 0.0, "Ac": 0.12}, "threshold_shift_V": -0.612, "largest_force_left_eV_per_angstrom": 0.323, "dopants": {"Ac": {"effective_coordination_number": 5.83, "oxygen_bond_angstrom": 2.569, "share_of_its_oxygens_on_Si": 0.7, "share_of_its_oxygens_on_Hf": 0.27}}, "Si_O_Si_bridges": 34, "oxygens_on_one_Si": 27, "O_O_bonds": 0}, "structure_from_the_learned_potentials": {"cell_angstrom": [10.5, 10.5, 32.0], "elements": "O O Si O Si O Si O O O O Si O Si O O Si O O O O O O Si O O O O Si O O O Si Si Si O O Si O O Si O Si O O Si Si O O Si O Si Si O Si Si O O O O O O O O O O O Si O O Si Si Hf O O Hf O Hf Hf O O O O O O Hf O Hf O O O O O Hf Hf O Hf Hf O O Hf Hf O O Hf Hf Hf O O Hf O Hf O O O O O O Hf Hf O O O Hf O Hf O O O O O O O O O O O O Hf O O O Hf Hf O Ac O O Ac Ac O O O O O O Ac Ac Ac O O Ac O Ac Ac O Ac O O O O O Ac Ac", "tags": "111000110001001010101111110011110111101001001100010100001011100110110101222222112212222211212222122111211211212111222212121211211121111121121121111111111111111111111111111111", "positions_angstrom": [[3.38, 7.524, 17.587], [0.221, 7.546, 13.808], [10.477, 6.166, 12.962], [10.055, 2.446, 9.206], [4.059, 4.326, 6.256], [10.076, 6.903, 8.047], [3.321, 4.386, 15.68], [6.847, 1.661, 13.056], [9.13, 8.247, 6.169], [6.52, 6.773, 8.01], [8.006, 0.011, 6.101], [5.236, 6.563, 10.885], [5.602, 4.932, 6.19], [1.937, 6.441, 5.948], [1.571, 7.591, 9.929], [5.473, 0.71, 6.838], [0.69, 5.024, 17.354], [7.048, 4.171, 8.242], [6.419, 6.7, 12.006], [9.766, 10.467, 7.954], [9.3, 0.604, 10.539], [5.378, 7.926, 9.952], [4.141, 3.026, 15.836], [2.219, 7.24, 11.392], [6.706, 3.028, 10.878], [9.048, 6.238, 12.108], [3.003, 5.303, 5.41], [2.064, 6.485, 7.573], [6.256, 0.615, 18.375], [10.435, 4.838, 13.818], [1.353, 1.017, 10.991], [4.249, 5.634, 16.197], [3.913, 1.186, 6.682], [7.916, 7.41, 11.793], [6.145, 3.803, 9.56], [5.493, 5.205, 10.079], [2.31, 8.639, 12.162], [9.46, 9.825, 6.464], [6.033, 6.882, 17.528], [7.665, 1.368, 8.295], [1.809, 9.397, 6.205], [7.965, 7.767, 10.164], [6.841, 5.403, 7.187], [6.835, 9.361, 8.214], [8.228, 8.614, 12.758], [10.465, 1.835, 10.734], [6.793, 7.977, 9.069], [0.389, 10.054, 5.68], [3.007, 0.001, 5.972], [5.78, 1.974, 11.872], [3.948, 2.685, 5.963], [3.417, 3.164, 8.783], [1.074, 7.456, 8.408], [0.328, 6.162, 5.643], [9.141, 1.09, 8.97], [9.542, 6.713, 6.521], [5.182, 0.688, 11.079], [3.537, 4.511, 7.736], [4.512, 2.718, 12.568], [2.063, 1.204, 16.934], [2.532, 3.328, 10.061], [3.166, 1.264, 8.128], [1.465, 8.93, 7.768], [1.279, 6.044, 11.964], [3.705, 6.564, 11.383], [2.218, 7.992, 5.443], [4.409, 5.224, 18.833], [2.144, 0.295, 15.596], [8.254, 5.712, 6.407], [1.449, 1.022, 14.283], [6.946, 0.243, 7.344], [4.514, 6.365, 17.669], [9.798, 8.91, 26.153], [2.794, 2.413, 24.584], [8.043, 4.817, 26.58], [8.047, 1.003, 25.065], [9.792, 2.415, 24.581], [4.545, 1.003, 25.068], [4.465, 5.271, 21.034], [8.038, 1.32, 22.938], [2.794, 7.661, 24.568], [1.046, 10.055, 26.585], [1.106, 5.295, 18.91], [8.049, 10.059, 26.586], [9.796, 5.134, 24.765], [6.297, 8.912, 26.157], [6.295, 10.388, 24.776], [1.048, 6.248, 25.048], [9.146, 10.001, 15.125], [7.958, 3.862, 22.694], [4.543, 10.058, 26.59], [4.513, 9.069, 22.587], [9.801, 7.661, 24.565], [2.796, 3.666, 26.166], [6.295, 3.67, 26.161], [8.044, 2.373, 26.537], [2.78, 2.677, 22.442], [9.794, 3.667, 26.163], [9.797, 10.388, 24.769], [4.503, 6.516, 22.853], [4.48, 0.061, 21.193], [7.887, 5.29, 21.096], [4.547, 2.371, 26.541], [6.246, 4.133, 20.804], [6.134, 7.834, 22.505], [1.046, 1.002, 25.063], [9.8, 2.874, 22.502], [1.226, 9.424, 15.982], [1.046, 7.612, 26.524], [10.008, 7.86, 22.442], [1.046, 4.811, 26.581], [1.086, 5.27, 21.016], [6.084, 6.706, 20.841], [2.716, 9.327, 20.811], [6.296, 5.134, 24.76], [8.049, 7.619, 26.519], [6.291, 2.414, 24.581], [2.798, 5.131, 24.767], [2.773, 7.927, 22.417], [8.047, 6.252, 25.046], [7.814, 5.495, 15.332], [4.547, 4.815, 26.582], [8.087, 6.813, 22.64], [2.796, 8.91, 26.156], [1.086, 1.339, 22.875], [8.075, 0.448, 21.143], [1.042, 2.368, 26.538], [1.098, 9.099, 22.682], [8.102, 5.855, 19.205], [4.478, 3.873, 22.601], [6.298, 7.664, 24.567], [1.086, 6.505, 22.879], [2.815, 3.981, 20.691], [0.654, 10.336, 19.207], [9.503, 9.513, 21.365], [1.105, 3.865, 22.585], [4.55, 7.618, 26.519], [6.168, 1.398, 21.046], [6.209, 2.772, 22.499], [2.796, 10.386, 24.772], [9.721, 4.398, 21.012], [4.457, 1.297, 22.912], [4.546, 6.25, 25.046], [0.966, 0.089, 21.186], [4.977, 2.815, 9.032], [7.292, 8.131, 19.046], [2.85, 1.356, 20.806], [5.141, 10.287, 19.247], [2.604, 7.644, 15.16], [2.175, 3.256, 12.644], [7.601, 2.612, 15.651], [9.822, 1.582, 20.954], [0.679, 6.511, 16.611], [6.592, 10.289, 17.015], [2.797, 6.605, 20.853], [7.77, 0.568, 19.082], [8.976, 7.567, 15.618], [5.695, 1.191, 15.216], [3.274, 2.626, 18.464], [5.673, 2.085, 18.009], [10.434, 7.034, 20.678], [3.27, 10.306, 10.271], [2.8, 4.926, 14.271], [9.728, 0.446, 17.254], [7.42, 4.336, 17.365], [6.816, 9.308, 21.338], [10.218, 10.067, 13.133], [10.194, 2.688, 12.046], [3.577, 10.123, 15.19], [2.062, 4.234, 16.761], [9.295, 8.606, 17.742], [9.874, 4.135, 17.176], [1.274, 8.04, 18.787], [8.248, 3.766, 13.708]]}, "structure_after_r2SCAN": {"cell_angstrom": [10.5, 10.5, 32.0], "elements": "O O Si O Si O Si O O O O Si O Si O O Si O O O O O O Si O O O O Si O O O Si Si Si O O Si O O Si O Si O O Si Si O O Si O Si Si O Si Si O O O O O O O O O O O Si O O Si Si Hf O O Hf O Hf Hf O O O O O O Hf O Hf O O O O O Hf Hf O Hf Hf O O Hf Hf O O Hf Hf Hf O O Hf O Hf O O O O O O Hf Hf O O O Hf O Hf O O O O O O O O O O O O Hf O O O Hf Hf O Ac O O Ac Ac O O O O O O Ac Ac Ac O O Ac O Ac Ac O Ac O O O O O Ac Ac", "tags": "111000110001001010101111110011110111101001001100010100001011100110110101222222112212222211212222122111211211212111222212121211211121111121121121111111111111111111111111111111", "positions_angstrom": [[3.274, 7.748, 17.234], [0.141, 7.622, 13.656], [10.465, 6.197, 12.896], [10.055, 2.446, 9.206], [4.059, 4.326, 6.256], [10.076, 6.903, 8.047], [3.227, 4.681, 15.442], [6.823, 1.761, 13.005], [9.13, 8.247, 6.169], [6.52, 6.773, 8.01], [8.006, 0.011, 6.101], [5.203, 6.551, 10.838], [5.602, 4.932, 6.19], [1.937, 6.441, 5.948], [1.558, 7.641, 9.912], [5.473, 0.71, 6.838], [0.605, 5.346, 17.169], [7.048, 4.171, 8.242], [6.373, 6.649, 11.975], [9.766, 10.467, 7.954], [9.291, 0.634, 10.543], [5.372, 7.911, 9.926], [3.798, 3.214, 15.144], [2.221, 7.263, 11.348], [6.743, 3.041, 10.819], [9.005, 6.182, 12.072], [3.003, 5.303, 5.41], [2.064, 6.485, 7.573], [6.027, 1.126, 18.14], [10.505, 4.857, 13.744], [1.299, 1.07, 11.089], [4.368, 5.673, 16.062], [3.913, 1.186, 6.682], [7.869, 7.35, 11.779], [6.122, 3.798, 9.534], [5.449, 5.184, 10.038], [2.394, 8.642, 12.157], [9.46, 9.825, 6.464], [5.965, 7.278, 17.206], [7.665, 1.368, 8.295], [1.809, 9.397, 6.205], [7.96, 7.737, 10.158], [6.841, 5.403, 7.187], [6.835, 9.361, 8.214], [8.138, 8.55, 12.765], [10.461, 1.904, 10.727], [6.793, 7.977, 9.069], [0.389, 10.054, 5.68], [3.007, 0.001, 5.972], [5.939, 1.794, 11.659], [3.948, 2.685, 5.963], [3.385, 3.141, 8.763], [1.074, 7.456, 8.408], [0.328, 6.162, 5.643], [9.141, 1.09, 8.97], [9.542, 6.713, 6.521], [5.797, 0.45, 10.786], [3.537, 4.511, 7.736], [4.359, 2.107, 12.066], [1.999, 1.438, 16.726], [2.455, 3.296, 10.0], [3.166, 1.264, 8.128], [1.465, 8.93, 7.768], [1.224, 6.088, 11.852], [3.674, 6.526, 11.32], [2.218, 7.992, 5.443], [4.381, 5.684, 18.679], [2.022, 0.554, 15.369], [8.254, 5.712, 6.407], [1.267, 1.335, 14.128], [6.946, 0.243, 7.344], [4.477, 6.671, 17.389], [9.622, 9.534, 25.92], [2.619, 3.037, 24.352], [7.868, 5.441, 26.347], [7.871, 1.627, 24.832], [9.617, 3.039, 24.349], [4.37, 1.627, 24.835], [4.31, 5.807, 20.77], [7.852, 1.888, 22.713], [2.619, 8.285, 24.335], [0.87, 10.679, 26.352], [0.974, 5.764, 18.708], [7.874, 10.683, 26.353], [9.621, 5.757, 24.533], [6.121, 9.536, 25.924], [6.119, 11.012, 24.543], [0.872, 6.872, 24.815], [8.936, 10.287, 14.879], [7.813, 4.44, 22.499], [4.367, 10.682, 26.358], [4.33, 9.622, 22.442], [9.626, 8.285, 24.333], [2.621, 4.29, 25.933], [6.12, 4.293, 25.928], [7.868, 2.997, 26.304], [2.603, 3.254, 22.206], [9.619, 4.291, 25.931], [9.622, 11.011, 24.537], [4.349, 7.093, 22.633], [4.341, 0.599, 21.043], [7.728, 5.857, 20.874], [4.372, 2.995, 26.309], [6.126, 4.676, 20.603], [5.954, 8.402, 22.254], [0.871, 1.626, 24.831], [9.646, 3.436, 22.257], [1.1, 9.696, 15.688], [0.87, 8.236, 26.291], [9.836, 8.415, 22.178], [0.871, 5.435, 26.349], [0.944, 5.816, 20.767], [5.944, 7.254, 20.62], [2.596, 9.873, 20.614], [6.12, 5.758, 24.527], [7.873, 8.243, 26.286], [6.116, 3.038, 24.348], [2.622, 5.755, 24.535], [2.601, 8.484, 22.161], [7.871, 6.876, 24.813], [7.754, 5.607, 15.145], [4.372, 5.439, 26.349], [7.916, 7.398, 22.437], [2.62, 9.534, 25.923], [0.883, 1.924, 22.664], [7.881, 1.018, 20.897], [0.866, 2.992, 26.306], [0.909, 9.662, 22.421], [7.971, 6.325, 18.993], [4.315, 4.44, 22.377], [6.122, 8.288, 24.334], [0.923, 7.083, 22.666], [2.656, 4.501, 20.474], [0.468, 10.84, 19.013], [9.216, 10.043, 21.178], [0.946, 4.442, 22.371], [4.374, 8.242, 26.286], [5.994, 1.994, 20.838], [6.06, 3.367, 22.268], [2.62, 11.01, 24.539], [9.573, 4.956, 20.814], [4.285, 1.873, 22.705], [4.371, 6.874, 24.814], [0.802, 0.63, 20.928], [4.951, 2.8, 9.031], [7.135, 8.648, 18.735], [2.633, 1.884, 20.632], [4.76, 11.076, 19.025], [2.522, 7.895, 14.844], [2.102, 3.352, 12.702], [7.781, 2.632, 15.697], [9.626, 2.136, 20.719], [0.486, 6.783, 16.38], [6.326, 10.549, 16.956], [2.657, 7.134, 20.627], [7.528, 1.147, 18.852], [8.754, 7.808, 15.41], [5.553, 1.398, 15.055], [3.101, 2.852, 18.296], [5.512, 2.56, 17.55], [10.31, 7.603, 20.436], [3.49, 10.63, 10.592], [2.701, 5.402, 14.112], [9.444, 0.957, 16.867], [7.371, 4.592, 17.236], [6.48, 9.931, 21.054], [10.111, 10.164, 12.967], [10.136, 2.814, 11.979], [3.454, 10.427, 14.876], [2.031, 4.576, 16.612], [9.16, 9.029, 17.514], [9.882, 4.32, 17.096], [1.059, 8.51, 18.383], [8.317, 3.792, 13.642]]}, "run_times": ["melt and quench of 2 cells with the learned potential PET-MAD, 64 runs (174 atoms): 2,699 to 5,147 s each on 4 vCPUs (AMD EPYC, Intel Xeon).", "r²SCAN relaxation, 128 runs (174 atoms): 419 to 4,135 s each on 16 vCPUs (AMD EPYC, Intel Xeon).", "a step, with no result as it stopped with an error, 8 runs: 7 to 9 s each on 16 vCPUs (AMD EPYC, Intel Xeon)."]}